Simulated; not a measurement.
{"material": "CoAl(110) on W₅Si₃(101) (W₅Si₃ structure)", "family": "metal films on silicides and a germanide", "design": {"metal": "CoAl(110)", "substrate": "W5Si3(101)"}, "interface": "CoAl(110) on W₅Si₃(101) (W₅Si₃ structure)", "metal_structure": "caesium chloride", "model": "A clean film on a clean face, at 0 K. It is strained to a common cell with at least six of its atoms to a layer, and never to a smaller one or a multiple of that, even where the two lattices match, so it usually meets the face at many different sites. The work of adhesion is the work to part them, or twice the metal's surface energy if that is less. The contact angle follows from it by the Young–Dupré equation.", "method": "r²SCAN+rVV10 with PAW at 450 eV, in the DFT code. The learned potential PET-MAD searched for the face's reconstruction and the film's placing, and DFT relaxed the lowest that it found, with the ceramic's lower half held and the film's outer layers rigid. There is no dipole correction. Each material's crystal and surface energy, and an insulator's band edges, were calculated once beforehand, and aren't among this design's timed runs.", "check_against_measurements": {"summary": "No measurement of wetting was found for these crystals, so the values are unchecked. On insulating oxides and halides, the same method's changes were 0.73 J/m² off, against 0.84 for predicting none.", "properties": {}}, "warnings": ["To fit the cell, the film is strained by over 7% in one direction, far more than a thick film would hold. The work to part is that strained film's, while the metal's surface energy, which sets the contact angle and caps the work of adhesion, is the unstrained one.", "The film is perfectly ordered, and none of its elements is let gather at a face. Its contact angle is only formal."], "work_of_adhesion_J_per_m2": 3.99, "work_to_part_J_per_m2": 3.99, "work_to_part_before_sides_relax_J_per_m2": 4.82, "work_to_part_by_PET_MAD_J_per_m2": 3.44, "given_back_as_sides_relax_J_per_m2": {"film": 0.48, "ceramic": 0.35}, "contact_angle_degrees": 61, "metal_surface_energy_J_per_m2": 2.67, "ceramic_surface_energy_mean_of_both_faces_J_per_m2": 2.68, "first_layer_above_highest_ceramic_atom_angstrom": 1.89, "first_layer_to_nearest_ceramic_atom": {"Al–W": {"least_angstrom": 2.59, "mean_angstrom": 2.76, "film_atoms": 9, "film_atoms_near_the_least": 8, "near_means_within_angstrom": 0.35}, "Al–Si": {"least_angstrom": 2.45, "mean_angstrom": 2.86, "film_atoms": 9, "film_atoms_near_the_least": 5, "near_means_within_angstrom": 0.35}, "Co–W": {"least_angstrom": 2.4, "mean_angstrom": 2.61, "film_atoms": 9, "film_atoms_near_the_least": 8, "near_means_within_angstrom": 0.35}, "Co–Si": {"least_angstrom": 2.26, "mean_angstrom": 2.63, "film_atoms": 9, "film_atoms_near_the_least": 5, "near_means_within_angstrom": 0.35}}, "in_the_top_angstrom_of_a_cell_of_the_bare_face": "4 W and 3 Si", "area_angstrom2": 103.6, "film_principal_strains": [0.0812, -0.0517], "angle_as_laid_between_film_shortest_in_plane_bond_and_face_shortest_repeat_degrees": 0.0, "k_mesh": [4, 2, 1], "crystals": ["W₅Si₃ is indexed in I4/mcm, with a = 9.601 Å, c = 4.930 Å, as DFT relaxed it. It started from the Materials Project's entry mp-31219, which PET-MAD relaxed first.", "CoAl is indexed in Pm-3m, with a = 2.818 Å, as DFT relaxed it. It started from the Materials Project's entry mp-284, which PET-MAD relaxed first."], "structure_relaxed_by_PET_MAD": {"cell_angstrom": [[7.222, 0.0, 0.0], [-1.683, 14.346, 0.0], [0.0, 0.0, 26.296]], "elements": ["W", "W", "Si", "Si", "W", "W", "Si", "Si", "W", "W", "W", "W", "Si", "Si", "W", "W", "W", "W", "Si", "Si", "W", "W", "Si", "Si", "W", "W", "W", "W", "Si", "Si", "W", "W", "W", "W", "Si", "Si", "W", "W", "Si", "Si", "W", "W", "W", "W", "Si", "Si", "W", "W", "W", "W", "Si", "Si", "W", "W", "Si", "Si", "W", "W", "W", "W", "Si", "Si", "W", "W", "Al", "Al", "Al", "Al", "Al", "Al", "Al", "Al", "Al", "Co", "Co", "Co", "Co", "Co", "Co", "Co", "Co", "Co", "Al", "Al", "Al", "Al", "Al", "Al", "Al", "Al", "Al", "Co", "Co", "Co", "Co", "Co", "Co", "Co", "Co", "Co", "Al", "Al", "Al", "Al", "Al", "Al", "Al", "Al", "Al", "Co", "Co", "Co", "Co", "Co", "Co", "Co", "Co", "Co", "Al", "Al", "Al", "Al", "Al", "Al", "Al", "Al", "Al", "Co", "Co", "Co", "Co", "Co", "Co", "Co", "Co", "Co"], "positions_angstrom": [[3.711, 0.291, 5.5], [2.869, 7.464, 5.5], [0.559, 3.776, 5.663], [-0.282, 10.949, 5.663], [6.443, 1.521, 5.99], [5.602, 8.694, 5.99], [4.192, 2.75, 5.598], [3.351, 9.923, 5.598], [0.414, 6.308, 5.789], [-0.427, 13.481, 5.789], [2.89, 4.861, 6.21], [2.048, 12.034, 6.21], [5.059, 6.233, 5.819], [4.217, 13.406, 5.819], [1.922, 1.857, 6.641], [1.081, 9.03, 6.641], [5.704, 4.172, 7.206], [4.862, 11.345, 7.206], [1.93, 6.823, 7.795], [1.088, 13.996, 7.795], [4.795, 1.151, 7.948], [3.953, 8.324, 7.948], [3.437, 3.334, 8.071], [2.595, 10.507, 8.071], [-0.639, 6.922, 8.001], [-1.481, 14.095, 8.001], [1.049, 4.452, 8.242], [0.208, 11.625, 8.242], [-0.186, 2.312, 8.461], [-1.028, 9.485, 8.461], [3.961, 5.775, 8.833], [3.12, 12.948, 8.833], [2.039, 1.662, 9.51], [1.206, 8.842, 9.519], [6.196, 5.139, 9.876], [5.353, 12.335, 9.853], [4.907, 2.993, 10.152], [4.086, 10.171, 10.141], [2.549, 4.07, 10.271], [1.727, 11.232, 10.28], [6.7, 0.545, 10.351], [5.794, 7.689, 10.27], [1.222, 6.29, 10.349], [0.41, 13.416, 10.311], [4.141, 0.621, 10.443], [3.295, 7.808, 10.496], [0.224, 3.259, 11.03], [-0.6, 10.497, 10.969], [4.077, 5.587, 11.561], [3.247, 12.759, 11.509], [0.829, 1.401, 12.763], [0.162, 8.421, 12.175], [3.024, 2.786, 12.402], [2.281, 9.917, 12.444], [1.683, 4.868, 12.583], [0.878, 12.0, 12.662], [5.527, 1.135, 12.613], [4.838, 8.334, 12.595], [-0.593, 5.979, 12.465], [-1.432, 13.222, 12.45], [5.423, 3.763, 12.862], [4.71, 10.877, 12.744], [3.015, 0.147, 12.636], [2.309, 7.262, 12.771], [10.539, 10.417, 14.915], [5.586, 11.948, 14.89], [9.943, 14.99, 14.934], [7.718, 13.486, 14.88], [4.975, 16.723, 14.856], [9.457, 19.913, 14.572], [7.301, 18.184, 14.836], [4.401, 21.54, 14.792], [8.326, 8.757, 14.816], [5.695, 9.582, 14.779], [8.145, 11.128, 14.773], [5.281, 14.371, 14.728], [10.505, 12.744, 13.997], [7.524, 15.869, 14.799], [4.683, 19.109, 14.819], [9.797, 17.412, 14.758], [6.897, 20.557, 14.732], [9.052, 22.363, 14.806], [4.71, 8.741, 16.817], [6.951, 10.328, 16.781], [4.148, 13.504, 16.748], [9.179, 11.958, 16.774], [6.356, 15.119, 16.804], [3.576, 18.305, 16.802], [8.598, 16.71, 16.813], [5.796, 19.895, 16.816], [8.005, 21.483, 16.787], [4.464, 11.129, 16.86], [6.668, 12.718, 16.835], [3.868, 15.893, 16.834], [8.825, 14.335, 16.888], [6.095, 17.507, 16.809], [3.276, 20.698, 16.764], [8.344, 19.107, 16.767], [5.521, 22.291, 16.793], [9.432, 9.546, 16.838], [10.541, 10.333, 18.803], [5.539, 11.927, 18.803], [9.98, 15.115, 18.803], [7.76, 13.521, 18.803], [4.978, 16.709, 18.803], [9.419, 19.897, 18.803], [7.199, 18.303, 18.803], [4.417, 21.491, 18.803], [8.321, 8.739, 18.803], [5.82, 9.536, 18.803], [8.04, 11.13, 18.803], [5.259, 14.318, 18.803], [10.261, 12.724, 18.803], [7.479, 15.912, 18.803], [4.698, 19.1, 18.803], [9.7, 17.506, 18.803], [6.918, 20.694, 18.803], [9.139, 22.288, 18.803], [4.709, 8.739, 20.796], [6.93, 10.333, 20.796], [4.148, 13.521, 20.796], [9.15, 11.927, 20.796], [6.369, 15.115, 20.796], [3.588, 18.303, 20.796], [8.589, 16.709, 20.796], [5.808, 19.897, 20.796], [8.028, 21.491, 20.796], [4.429, 11.13, 20.796], [6.649, 12.724, 20.796], [3.868, 15.912, 20.796], [8.87, 14.318, 20.796], [6.088, 17.506, 20.796], [3.307, 20.694, 20.796], [8.309, 19.1, 20.796], [5.528, 22.288, 20.796], [9.431, 9.536, 20.796]]}, "structure_relaxed_by_DFT": {"cell_angstrom": [[7.222, 0.0, 0.0], [-1.683, 14.346, 0.0], [0.0, 0.0, 26.296]], "elements": ["W", "W", "Si", "Si", "W", "W", "Si", "Si", "W", "W", "W", "W", "Si", "Si", "W", "W", "W", "W", "Si", "Si", "W", "W", "Si", "Si", "W", "W", "W", "W", "Si", "Si", "W", "W", "W", "W", "Si", "Si", "W", "W", "Si", "Si", "W", "W", "W", "W", "Si", "Si", "W", "W", "W", "W", "Si", "Si", "W", "W", "Si", "Si", "W", "W", "W", "W", "Si", "Si", "W", "W", "Al", "Al", "Al", "Al", "Al", "Al", "Al", "Al", "Al", "Co", "Co", "Co", "Co", "Co", "Co", "Co", "Co", "Co", "Al", "Al", "Al", "Al", "Al", "Al", "Al", "Al", "Al", "Co", "Co", "Co", "Co", "Co", "Co", "Co", "Co", "Co", "Al", "Al", "Al", "Al", "Al", "Al", "Al", "Al", "Al", "Co", "Co", "Co", "Co", "Co", "Co", "Co", "Co", "Co", "Al", "Al", "Al", "Al", "Al", "Al", "Al", "Al", "Al", "Co", "Co", "Co", "Co", "Co", "Co", "Co", "Co", "Co"], "positions_angstrom": [[3.711, 0.291, 5.5], [2.869, 7.464, 5.5], [0.559, 3.776, 5.663], [-0.282, 10.949, 5.663], [6.443, 1.521, 5.99], [5.602, 8.694, 5.99], [4.192, 2.75, 5.598], [3.351, 9.923, 5.598], [0.414, 6.308, 5.789], [-0.427, 13.481, 5.789], [2.89, 4.861, 6.21], [2.048, 12.034, 6.21], [5.059, 6.233, 5.819], [4.217, 13.406, 5.819], [1.922, 1.857, 6.641], [1.081, 9.03, 6.641], [5.704, 4.172, 7.206], [4.862, 11.345, 7.206], [1.93, 6.823, 7.795], [1.088, 13.996, 7.795], [4.795, 1.151, 7.948], [3.953, 8.324, 7.948], [3.437, 3.334, 8.071], [2.595, 10.507, 8.071], [-0.639, 6.922, 8.001], [-1.481, 14.095, 8.001], [1.049, 4.452, 8.242], [0.208, 11.625, 8.242], [-0.186, 2.312, 8.461], [-1.028, 9.485, 8.461], [3.961, 5.775, 8.833], [3.12, 12.948, 8.833], [2.049, 1.646, 9.513], [1.221, 8.833, 9.499], [6.195, 5.166, 9.893], [5.347, 12.369, 9.876], [4.921, 3.024, 10.14], [4.114, 10.186, 10.132], [2.551, 4.077, 10.284], [1.746, 11.237, 10.287], [6.722, 0.572, 10.381], [5.798, 7.704, 10.298], [1.245, 6.311, 10.341], [0.413, 13.426, 10.327], [4.163, 0.639, 10.462], [3.298, 7.829, 10.522], [0.245, 3.29, 11.049], [-0.568, 10.523, 10.968], [4.075, 5.607, 11.59], [3.252, 12.777, 11.549], [0.833, 1.415, 12.76], [0.162, 8.426, 12.188], [3.01, 2.778, 12.408], [2.266, 9.898, 12.43], [1.731, 4.861, 12.61], [0.897, 12.002, 12.682], [5.529, 1.143, 12.639], [4.828, 8.356, 12.656], [-0.53, 5.961, 12.448], [-1.41, 13.215, 12.475], [5.433, 3.784, 12.872], [4.732, 10.892, 12.746], [3.018, 0.152, 12.655], [2.31, 7.255, 12.816], [10.563, 10.353, 14.903], [5.589, 11.924, 14.886], [9.946, 14.964, 14.933], [7.73, 13.459, 14.883], [4.983, 16.715, 14.856], [9.481, 19.878, 14.58], [7.313, 18.166, 14.831], [4.43, 21.507, 14.789], [8.312, 8.743, 14.816], [5.748, 9.537, 14.775], [8.169, 11.094, 14.754], [5.275, 14.359, 14.709], [10.421, 12.67, 14.005], [7.529, 15.844, 14.8], [4.72, 19.094, 14.821], [9.812, 17.383, 14.747], [6.892, 20.57, 14.762], [9.078, 22.312, 14.826], [4.718, 8.74, 16.812], [6.959, 10.325, 16.78], [4.151, 13.499, 16.748], [9.187, 11.943, 16.757], [6.36, 15.11, 16.805], [3.578, 18.302, 16.788], [8.608, 16.699, 16.811], [5.797, 19.89, 16.823], [8.005, 21.476, 16.802], [4.459, 11.129, 16.844], [6.662, 12.718, 16.83], [3.874, 15.885, 16.824], [8.824, 14.324, 16.88], [6.105, 17.496, 16.801], [3.278, 20.698, 16.765], [8.339, 19.097, 16.756], [5.518, 22.284, 16.8], [9.438, 9.533, 16.836], [10.541, 10.331, 18.8], [5.539, 11.925, 18.8], [9.98, 15.113, 18.8], [7.759, 13.519, 18.8], [4.978, 16.707, 18.8], [9.419, 19.895, 18.8], [7.198, 18.301, 18.8], [4.417, 21.489, 18.8], [8.32, 8.737, 18.8], [5.819, 9.534, 18.8], [8.04, 11.128, 18.8], [5.258, 14.316, 18.8], [10.26, 12.722, 18.8], [7.479, 15.91, 18.8], [4.697, 19.098, 18.8], [9.699, 17.504, 18.8], [6.918, 20.692, 18.8], [9.138, 22.286, 18.8], [4.709, 8.737, 20.792], [6.93, 10.331, 20.792], [4.148, 13.519, 20.792], [9.15, 11.925, 20.792], [6.368, 15.113, 20.792], [3.587, 18.301, 20.792], [8.589, 16.707, 20.792], [5.808, 19.895, 20.792], [8.028, 21.489, 20.792], [4.428, 11.128, 20.792], [6.649, 12.722, 20.792], [3.868, 15.91, 20.792], [8.87, 14.316, 20.792], [6.088, 17.504, 20.792], [3.307, 20.692, 20.792], [8.308, 19.098, 20.792], [5.527, 22.286, 20.792], [9.43, 9.534, 20.792]]}, "run_times": ["search of a film's placings with PET-MAD (136 atoms): 137 s on 16 vCPUs (AMD EPYC).", "r²SCAN+rVV10 relaxation of a slab, 5 runs (64 to 136 atoms): 38 to 477 s each on 16 vCPUs (AMD EPYC)."]}